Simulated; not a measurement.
{"formula": "CaTi4Te8", "space_group": "R-3m", "property": "electric field gradients and quadrupole couplings", "method": {"name": "r²SCAN+rVV10", "program": "dft", "known_error": "In our tests on 74 crystals, none a known magnet or with a U, 83 quadrupole couplings lay typically 10% from the measured ones, but small ones can be far off, and in four salts with nearly degenerate d orbitals Fe's Mössbauer splittings were mostly 1.6 to 3 times too large."}, "notes": ["The gradients are for atoms at rest. Vzz is the tensor's principal value of largest size. A coupling is the size of eQVzz/h, for the isotope's tabulated quadrupole moment Q (Stone, IAEA, INDC(NDS)-0833, 2021). A site's number counts its element's sites in the structure's order.", "Spin–orbit coupling is left out, which can move the gradients at and beside Te. In our tests it moved some heavy elements' by next to nothing, and Bi's in Bi₂Se₃ by over half.", "The gradients are those of the magnetic state, whose order, uneven filling of the orbitals or slight distortion can give a site a gradient or an asymmetry that the structure's symmetry forbids. Where it makes a site's atoms differ, the largest is given. An NQR line leaves out the hyperfine field of that order, which would split it.", "The remaining notes are on the crystal's structure and ground state.", "r²SCAN+rVV10 can give a metal moments that are too large, or that the real one lacks, and can choose the wrong order."], "caution": "Some of these results are doubtful; see the notes after them.", "values": {"sites": {"Ca": {"Vzz_1e21_V_per_m2": -0.51, "asymmetry": 0.0, "isotope": "43Ca", "quadrupole_coupling_size_MHz": 0.501, "highest_NQR_line_MHz": 0.107}, "Ti1": {"Vzz_1e21_V_per_m2": -2.39, "asymmetry": 0.0, "Vzz_axis": "along c", "isotope": "49Ti", "quadrupole_coupling_size_MHz": 14.3, "highest_NQR_line_MHz": 3.06}, "Ti2": {"Vzz_1e21_V_per_m2": -2.61, "asymmetry": 0.03, "Vzz_axis": "at 41° to its shortest bond (to Te)", "isotope": "49Ti", "quadrupole_coupling_size_MHz": 15.6, "highest_NQR_line_MHz": 3.34}, "Te1": {"Vzz_1e21_V_per_m2": -10.8, "asymmetry": 0.0}, "Te2": {"Vzz_1e21_V_per_m2": -7.91, "asymmetry": 0.47}}}, "structure": {"cell": {"a": 7.739, "c": 22.229}, "sites": [["Ca", "3a", 0, 0, 0], ["Ti", "3b", 0, 0, 0.5], ["Ti", "9d", 0.5, 0, 0.5], ["Te", "6c", 0, 0, 0.2419], ["Te", "18h", 0.1632, 0.8368, 0.5752]], "relaxed_in": "r²SCAN+rVV10", "starting_structure": "a guess, made by putting other elements into another crystal's structure, and relaxing or resizing it with learned potentials"}, "ground_state": {"method": "r²SCAN+rVV10", "program": "dft", "energy_above_hull_meV_per_atom": 56, "magnetic_order": "antiferromagnetic", "kind_of_order_is_decided_in_this_method": false}, "notes_on_the_results": {"notes": ["At Ca, Te1 and Te2, a coarser mesh of k-points may change the gradient by up to a quarter, or by 0.04 × 10²¹ V/m² where it is small.", "The remaining notes are on the crystal's structure and ground state.", "The magnetic order is undecided, since the lowest states are too close to rank with confidence."]}, "run_times": {"this_property": ["r²SCAN+rVV10 single point with electric field gradients, 2 runs (26 atoms, spin-polarised): 66 s (81 k-points) and 1.9 min (196 k-points) on 16 vCPUs (AMD EPYC)."]}}